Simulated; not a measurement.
{"formula": "La2Zn3Ga", "space_group": "Fmmm", "property": "electric field gradients and quadrupole couplings", "method": {"name": "r²SCAN", "program": "dft", "known_error": "In our tests on 74 crystals, 83 quadrupole couplings of various elements lay typically 10% from the measured ones, and within 25% four times in five, though small ones can be far off."}, "notes": ["The gradients are for atoms at rest. Vzz is the tensor's principal value of largest size. A coupling is the size of eQVzz/h, for the isotope's tabulated quadrupole moment Q (Stone, IAEA, INDC(NDS)-0833, 2021). A site's number counts its element's sites in the structure's order."], "caution": "Some of these results are doubtful; see the notes after them.", "structure": {"cell": {"a": 7.874, "b": 9.067, "c": 15.649}, "sites": [["La", "8f", 0.25, 0.25, 0.25], ["La", "8g", 0.2372, 0, 0], ["Zn", "8i", 0, 0, 0.1682], ["Zn", "16m", 0, 0.245, 0.4171], ["Ga", "8i", 0, 0, 0.3357]], "relaxed_in": "r²SCAN", "starting_structure": "a calculated one from the Alexandria database"}, "values": {"sites": {"La1": {"Vzz_1e21_V_per_m2": 2.44, "asymmetry": 0.47, "isotope": "139La", "quadrupole_coupling_size_MHz": 12.1, "highest_NQR_line_MHz": 2.54}, "La2": {"Vzz_1e21_V_per_m2": 2.55, "asymmetry": 0.77, "isotope": "139La", "quadrupole_coupling_size_MHz": 12.7, "highest_NQR_line_MHz": 2.55}, "Zn1": {"Vzz_1e21_V_per_m2": 9.11, "asymmetry": 0.02, "isotope": "67Zn", "quadrupole_coupling_size_MHz": 26.9, "highest_NQR_line_MHz": 8.06}, "Zn2": {"Vzz_1e21_V_per_m2": 8.03, "asymmetry": 0.11, "isotope": "67Zn", "quadrupole_coupling_size_MHz": 23.7, "highest_NQR_line_MHz": 7.09}, "Ga": {"Vzz_1e21_V_per_m2": 3.13, "asymmetry": 0.32, "Vzz_axis": "along a", "isotope": "69Ga", "quadrupole_coupling_size_MHz": 12.9, "highest_NQR_line_MHz": 6.58}}}, "ground_state": {"method": "r²SCAN", "program": "dft", "energy_above_hull_meV_per_atom": 26, "magnetic_order": "none"}, "notes_on_the_results": {"notes": ["By Löwdin's projections, Ga's p orbital along the axis of Vzz holds 1.00 electrons, and the two across it 1.03 each on average. These counts move charge from anions to cations, so they compare only between sites with like neighbours, and to about 0.03 electron. In our tests an imbalance of under 0.2 electron followed the gradient poorly.", "At La1, La2, Zn1 and Zn2, a coarser mesh of k-points may change the gradient by up to a quarter, or by 0.04 × 10²¹ V/m² where it is small."]}, "run_times": {"this_property": ["r²SCAN single point with electric field gradients, 2 runs (12 atoms): 16 s (400 k-points) and 24 s (720 k-points) on 16 vCPUs (AMD EPYC).", "r²SCAN single point (12 atoms, 400 k-points): 21 s on 16 vCPUs (AMD EPYC).", "Together these used 16 vCPU-minutes."]}}